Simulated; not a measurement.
{"formula": "LiBr", "space_group": "P6_3mc", "property": "electric field gradients and quadrupole couplings", "method": {"name": "r²SCAN", "program": "dft", "known_error": "In our tests on 74 crystals, 83 quadrupole couplings of various elements lay typically 10% from the measured ones, and within 25% four times in five, though small ones can be far off."}, "notes": ["The gradients are for atoms at rest. Vzz is the tensor's principal value of largest size. A coupling is the size of eQVzz/h, for the isotope's tabulated quadrupole moment Q (Stone, IAEA, INDC(NDS)-0833, 2021).", "The remaining notes are on the crystal's structure and ground state.", "The gap of a halide in r²SCAN is typically 25 to 35% too narrow, by our tests."], "structure": {"cell": {"a": 4.157, "c": 6.688}, "sites": [["Li", "2b", "1/3", "2/3", 0], ["Br", "2b", "1/3", "2/3", 0.3794]], "relaxed_in": "r²SCAN", "starting_structure": "a calculated one from the Materials Cloud three-dimensional crystals database, as copied in the data set Massive Atomic Diversity"}, "values": {"sites": {"Li": {"Vzz_1e21_V_per_m2": 0.0}, "Br": {"Vzz_1e21_V_per_m2": -0.162, "asymmetry": 0.0, "Vzz_axis": "along c (towards a neighbouring Li)", "isotope": "79Br", "quadrupole_coupling_size_MHz": 1.21, "highest_NQR_line_MHz": 0.604}}}, "ground_state": {"method": "r²SCAN", "program": "dft", "energy_above_hull_meV_per_atom": 0, "magnetic_order": "none"}, "notes_on_the_results": {"notes": ["By Löwdin's projections, Br's p orbital along the axis of Vzz holds 1.92 electrons, and the two across it 1.92 each on average. These counts move charge from anions to cations, so they compare only between sites with like neighbours, and to about 0.03 electron. In our tests an imbalance of under 0.2 electron followed the gradient poorly.", "At Li, Vzz is under 0.005 in size, and is counted as zero."]}, "run_times": {"this_property": ["r²SCAN single point with electric field gradients (4 atoms, 486 k-points): 4 s on 4 vCPUs (AMD EPYC).", "r²SCAN single point (4 atoms, 486 k-points): 4 s on 4 vCPUs (AMD EPYC).", "Together these used 32 vCPU-seconds."]}}